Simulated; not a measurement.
{"formula": "Ni4CuSb", "space_group": "C2/m", "property": "relaxed structure and formation energy", "method": {"name": "r²SCAN", "program": "dft", "known_error": "On alloys and other crystals with few anions or none in our tests, it missed measured formation enthalpies by 0.05 eV per atom and volumes by 1.5% on average. Its competing phases and elements may have used any of our builds. Put on one zero, their energies agreed within 0.13 meV per atom in nine of ten, but about one magnetic run in fifty ended in another state."}, "notes": ["A learned potential took the relaxation's first steps, and DFT finished it. No distortion of lower symmetry was looked for, except any that an order of spins or orbitals brings, so the crystal may be unstable against one.", "The values with spin–orbit coupling rest on a further run, with no atom moved. All the others leave it out.", "The hull is built from a list of measured and predicted phases of these elements, in the same method. Most of those were relaxed by a learned potential and then loosely by DFT, which in a few left the potential's cell as it was.", "In our tests the cohesive energies of 22 transition metals missed by 0.4 eV per atom on average, and a compound carries its elements' errors in proportion.", "The states at the Fermi level are averaged over about 0.1 eV.", "A label such as Ni1 counts that element's sites, in the structure's order.", "The formation energy is relative to ferromagnetic fcc Ni, fcc Cu and rhombohedral Sb.", "Our list of phases has no other structure of this formula, so none was compared."], "values": {"formation_energy_eV_per_atom": -0.004, "energy_above_hull_meV_per_atom": 81, "cohesive_energy_eV_per_atom": 4.18, "band_gap_eV": 0.0, "states_at_fermi_level_per_eV_per_atom": 0.63, "unenhanced_sommerfeld_coefficient_mJ_per_K2_per_mol_of_atoms": 1.48, "density_g_per_cm3": 9.65, "volume_Å3_per_atom": 12.04, "magnetic_order": "none", "formation_energy_with_spin_orbit_eV_per_atom": -0.002, "band_gap_with_spin_orbit_eV": 0.0, "states_at_fermi_level_with_spin_orbit_per_eV_per_atom": 0.63, "dimensions_of_bonding": 3, "is_polar": false, "nearest_neighbours_Å": {"Ni–Ni": 2.49, "Ni–Cu": 2.52, "Ni–Sb": 2.56}, "neighbours": {"Ni1": "7 Ni at 2.49 to 2.72 Å, 3 Cu (1 at 2.52 and 2 at 2.56 Å) and 2 Sb at 2.61 Å [cuboctahedron]", "Ni2": "7 Ni at 2.51 to 2.72 Å, 2 Cu at 2.54 Å and 3 Sb (1 at 2.56 and 2 at 2.59 Å) [cuboctahedron]", "Cu": "10 Ni (2 at 2.52, 4 at 2.54 and 4 at 2.56 Å) and 2 Sb at 2.62 Å [cuboctahedron]", "Sb": "10 Ni (2 at 2.56, 4 at 2.59 and 4 at 2.61 Å) and 2 Cu at 2.62 Å [cuboctahedron]"}, "shortest_distances_of_other_pairs_Å": {"Cu–Cu": 3.62, "Sb–Sb": 3.62}, "lowest_mixture_of_other_formulas": [{"formula": "Ni", "share_of_atoms": 0.5}, {"formula": "NiSb", "space_group": "P6_3/mmc", "share_of_atoms": 0.333, "formation_energy_eV_per_atom": -0.255, "structure_is_from": "the Materials Project"}, {"formula": "Cu", "share_of_atoms": 0.167}], "energy_above_that_mixture_meV_per_atom": 81}, "structure": {"cell": {"a": 8.072, "b": 3.616, "c": 5.23, "beta": 108.79}, "sites": [["Ni", "4i", 0.3294, 0, 0.1554], ["Ni", "4i", 0.3346, 0, 0.6787], ["Cu", "2a", 0, 0, 0], ["Sb", "2c", 0, 0, 0.5]], "relaxed_in": "r²SCAN", "before_relaxation": {"source": "a calculated one from the Alexandria database", "space_group": "C2/m", "cell": {"a": 8.164, "b": 3.655, "c": 5.3, "beta": 108.88}, "sites": [["Ni", "4i", 0.3293, 0, 0.1557], ["Ni", "4i", 0.3345, 0, 0.6786], ["Cu", "2a", 0, 0, 0], ["Sb", "2c", 0, 0, 0.5]]}}, "notes_on_the_results": {"notes": ["No lower state came from starting with parallel or opposed spins."]}, "run_times": {"relaxation_and_ground_state": ["The learned potential PET-OMat, first guess at the structure, which DFT may not use (6 atoms): 11 s on 4 vCPUs (AMD EPYC).", "r²SCAN single point, 9 runs (6 atoms): from 11 s (120 k-points, spin-polarised) to 27 s (480 k-points, spin-polarised, light settings) on 4 vCPUs (AMD EPYC), summing to 2.9 min.", "r²SCAN single point, 2 runs (12 atoms, 240 k-points, spin-polarised, light settings): 14 to 19 s each on 16 vCPUs (AMD EPYC).", "r²SCAN relaxation (6 atoms, 480 k-points, 7 steps): 11 s on 16 vCPUs (AMD EPYC).", "r²SCAN single point with band energies (6 atoms, 648 k-points, bands at 873 k-points): 17 s on 16 vCPUs (AMD EPYC).", "r²SCAN single point with density of states (6 atoms, 288 k-points, 2,304-point k-mesh for the density of states): 6 s on 16 vCPUs (AMD EPYC).", "r²SCAN+SOC single point with density of states (6 atoms, 288 k-points, 2,304-point k-mesh for the density of states): 37 s on 16 vCPUs (AMD EPYC).", "Together these used 40 vCPU-minutes."]}}